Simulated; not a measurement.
{"formula": "AgPdZr2F11", "space_group": "C2/m", "property": "surface energy and band edges", "of": {"face": "(1 1 -1)", "terminations": ["PdF2, with F at 0.51 Å beneath it as cut", "F, with F at 0.31 Å and Zr at 0.64 Å beneath it as cut"]}, "method": {"name": "r²SCAN on a slab, with HSE06 for the band edges that are marked so", "program": "dft", "known_error": "Magnets with a gap are untested, and on ten faces of other crystals ionisation energies were on average 0.8 eV too low in r²SCAN and 0.4 eV off in HSE06, and up to 1.7 and 1.1 too low."}, "notes": ["The slab was started in the crystal's magnetic order, and no other was tried at the face.", "The moments are sizes, for each element's outermost atoms, however deep those lie. Each is within a sphere whose radius is about 0.4 of its atom's shortest bond, so a change in that bond at the face changes the value by that alone.", "The slab's two sides differ, so its energy and stress are their means, and any pair of numbers is in the order of the terminations.", "The slab's atoms weren't shaken in DFT, so any distortion that orders the orbitals at the face may have been missed. In our tests with a U on six faces whose ions have a choice of orbitals, shaking lowered two surface energies, by 12 and 23%.", "The slab is bare and stoichiometric. A learned potential (PET-OMat) chose its cut and starting positions, from which r²SCAN relaxed it, with its middle held. A reconstruction may have been missed.", "The remaining notes are on the crystal's structure and ground state.", "r²SCAN can choose the wrong magnetic order, or give one to a crystal that really has none."], "caution": "Some of these results are doubtful; see the notes after them.", "structure": {"cell": {"a": 9.461, "b": 6.992, "c": 7.842, "beta": 116.26}, "sites": [["Ag", "2a", 0, 0, 0], ["Pd", "2c", 0, 0, 0.5], ["Zr", "4i", 0.4931, 0, 0.7638], ["F", "2d", 0, 0.5, 0.5], ["F", "4g", 0, 0.3361, 0], ["F", "4i", 0.2555, 0, 0.6539], ["F", "4i", 0.2767, 0, 0.1078], ["F", "8j", 0.0171, 0.2151, 0.3081]], "relaxed_in": "r²SCAN", "starting_structure": "a measured one from the Crystallography Open Database", "slab": {"atoms": 90, "thickness_A": 30.1, "surface_cell": {"a": 5.88, "b": 7.95, "gamma": 82.3}}}, "values": {"mean_surface_energy_J_per_m2": 0.43, "ionisation_energy_eV": [6.92, 6.71], "electron_affinity_eV": [5.53, 5.32], "ionisation_energy_hse06_eV": [8.01, 7.84], "electron_affinity_hse06_eV": [4.85, 4.68], "mean_tensile_surface_stress_averaged_over_directions_N_per_m": 0.5, "outer_atoms_move_out_from_slab_middle_A": [{"F": {"least": -1.62, "greatest": -0.13}, "Pd": -0.87}, {"F": 0.52}], "moment_within_spheres_of_topmost_atoms_μB": [{"Pd": 0.0}, {"Pd": 1.45}], "their_moment_within_spheres_in_the_crystal_μB": [{"Pd": 1.47}, {"Pd": 1.47}]}, "ground_state": {"method": "r²SCAN", "program": "dft", "energy_above_hull_meV_per_atom": 22, "magnetic_order": "antiferromagnetic"}, "notes_on_the_results": {"notes": ["Relaxing moves F atoms by up to 2.8 Å, so the values are of a face that has rearranged, and may no longer end as it was cut.", "The cut breaks 6.5 Zr–F (2.06 to 2.15 Å) and 4.3 Pd–F (2.17 to 2.18 Å) bonds per nm², besides 2.2 Ag–F (2.79 Å) contacts, for the two new faces together.", "Another cut of this face gives 0.48 J/m², as the mean of its two sides.", "The remaining notes are on the crystal's structure and ground state.", "Without a U, the gap in r²SCAN of a compound with moments on an open d shell can be several times too narrow."]}, "run_times": {"this_property": ["The learned potential PET-OMat, first guess at the structure, which DFT may not use (30 atoms): 9 s on 4 vCPUs (AMD EPYC).", "The learned potential PET-OMat, screening and relaxations of candidate slabs, 4 runs: from 73 s (at most 96 atoms, 1 face) to 6.2 min (at most 200 atoms, 3 faces) on 16 vCPUs, summing to 15 min.", "r²SCAN relaxation in a fixed cell, 7 runs (spin-polarised, cell with vacuum): from 1.9 min (60 atoms, 9 k-points, 9 steps) to 6.3 min (150 atoms, 9 k-points, 5 steps) on 16 vCPUs (AMD EPYC), summing to 28 min.", "r²SCAN single point, 16 runs (spin-polarised): from 22 s (30 atoms, 36 k-points) to 4.4 min (90 atoms, 20 k-points, cell with vacuum) on 16 vCPUs (AMD EPYC), summing to 27 min.", "r²SCAN single point with band energies, 4 runs (spin-polarised): from 16 s (30 atoms, 20 k-points, bands at 1 k-point) to 7.3 min (90 atoms, 20 k-points, bands at 29 k-points, cell with vacuum) on 16 vCPUs (AMD EPYC), summing to 20 min.", "HSE06 single point with band energies (30 atoms, 20 k-points, bands at 9 k-points, spin-polarised): 1.9 min on 16 vCPUs (AMD EPYC).", "HSE06 single point, 3 runs (spin-polarised, cell with vacuum): from 4.0 min (60 atoms, 6 k-points) to 11 min (90 atoms, 4 k-points) on 16 vCPUs (AMD EPYC), summing to 21 min.", "Together these used 30 vCPU-hours.", "These runs were for 4 cuts of its faces together."]}}